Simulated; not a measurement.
{"series": "Wet etching by Cl₂, as an oxidant, with 3 further water molecules: Si–H, with SiH₃ or OSiH₃ on the centre", "what_changes": "the number of OSiH₃ groups on the centre", "about": "These values are gathered from the members' own records, and the series may have further members that aren't given here. A pair of members is compared in the methods that have both. The methods disagree on it if two put it in opposite orders, each by more than any stated margin, and it's otherwise too close to tell if one is within that margin. Signs are counted likewise. A percentage is null where the mean size is within the margin. Agreement between methods doesn't show that they're right.", "quantities": [{"quantity": "the free energy of the whole reaction with the neutral reagent, between separate molecules with no explicit water at 25 °C, in kJ/mol", "methods_and_checks": ["Each cluster is a free molecule, whose name gives the bond that breaks after a dash, or as atoms 1 and 2 of its SMILES, and one step's rate isn't a film's etch rate. The functionals' values are def2-TZVPD single points by PySCF 2.15.1, in SMD water unless another continuum is named, on B3LYP-D4's structures, which a learned potential proposed, and with B3LYP-D4's vibrations. Any CCSD(T) is Psi4 1.11's DLPNO, with MP2's correction to the basis limit and ωB97M-V's solvation. The separate reactants are the cluster alone, and the etchant with its waters, each at 1 mol/L but for water, which is pure.", "Against eight measured equilibria, ωB97M-V's net reactions are 28 kJ/mol (109%) too favourable for the four in which HF replaces a borate's OH, and 6 (47%) off on average for the rest."], "members": [{"member": "Si(SiH₃)₃–H", "ωB97M-V": -266.9, "PBE0-D3(BJ)": -265.6, "r²SCAN-D4": -267.5, "LC-ωPBE-D3(BJ)": -275.2, "CCSD(T)": -268.4, "ωB97M-V in C-PCM": -266.5}, {"member": "Si(OSiH₃)₃–H", "ωB97M-V": -286.5, "PBE0-D3(BJ)": -284.6, "r²SCAN-D4": -290.5, "LC-ωPBE-D3(BJ)": -295.9, "CCSD(T)": -288.5, "ωB97M-V in C-PCM": -287.5}], "agreement": {"margin": 4.0, "all methods": {"on_each_member's_sign": {"agree": 2, "disagree": 0}, "on_each_pair's_order": {"agree": 1, "disagree": 0}}, "PBE0-D3(BJ) against ωB97M-V": {"on_each_member's_sign": {"agree": 2, "disagree": 0}, "on_each_pair's_order": {"agree": 1, "disagree": 0}, "mean_difference": 1.6, "mean_absolute_difference_as_percent_of_the_mean_size": 0.6, "mean_absolute_difference_in_changes_between_members_as_percent_of_their_mean_size": 3.1}, "r²SCAN-D4 against ωB97M-V": {"on_each_member's_sign": {"agree": 2, "disagree": 0}, "on_each_pair's_order": {"agree": 1, "disagree": 0}, "mean_difference": -2.3, "mean_absolute_difference_as_percent_of_the_mean_size": 0.8, "mean_absolute_difference_in_changes_between_members_as_percent_of_their_mean_size": 17.3}, "LC-ωPBE-D3(BJ) against ωB97M-V": {"on_each_member's_sign": {"agree": 2, "disagree": 0}, "on_each_pair's_order": {"agree": 1, "disagree": 0}, "mean_difference": -8.85, "mean_absolute_difference_as_percent_of_the_mean_size": 3.2, "mean_absolute_difference_in_changes_between_members_as_percent_of_their_mean_size": 5.6}, "CCSD(T) against ωB97M-V": {"on_each_member's_sign": {"agree": 2, "disagree": 0}, "on_each_pair's_order": {"agree": 1, "disagree": 0}, "mean_difference": -1.75, "mean_absolute_difference_as_percent_of_the_mean_size": 0.6, "mean_absolute_difference_in_changes_between_members_as_percent_of_their_mean_size": 2.6}, "ωB97M-V in C-PCM against ωB97M-V": {"on_each_member's_sign": {"agree": 2, "disagree": 0}, "on_each_pair's_order": {"agree": 1, "disagree": 0}, "mean_difference": -0.3, "mean_absolute_difference_as_percent_of_the_mean_size": 0.3, "mean_absolute_difference_in_changes_between_members_as_percent_of_their_mean_size": 7.1}}}]}